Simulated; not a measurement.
{"material": "amorphous Sb₂₈Si₂₀Te₃₀Se₂₂", "nominal_atomic_percent": {"Sb": 28.0, "Se": 22.0, "Si": 20.0, "Te": 30.0}, "how_its_cells_were_made": "A learned potential (a NEP) cooled 6 melts of about 100 atoms (starting temperature 1200 K) at 0.7 K/ps, under 0.3 GPa, and another, PET-MAD, annealed them. VASP, in r²SCAN+rVV10 without spin, then relaxed each glass's atoms and volume at 0 K. The melts were cooled under a load, which was chosen to bring six trial glasses near their measured densities. So fast a quench leaves more disorder than a real glass has, and the composition may really crystallise or unmix.", "cells": 6, "density": {"method": "The volume that VASP's r²SCAN+rVV10 gave after the learned potential's quench.", "known_error": "It was about 4% under the measured density in 32 chalcogenide glasses and films.", "g_per_cm3": 4.76}, "thermal_conductivity": {"method": "Calculated by the harmonic theory of Allen and Feldman, in r²SCAN+rVV10 without spin, by our plane-wave PAW DFT code. That relaxed each cell's atoms again at its volume, to 0.003 eV/Å, and found its force constants by perturbation theory, at 300 eV and Γ. They were interpolated to 4×4×4 wavevectors, with the long-ranged forces of the Born charges. Those forces are left out in cells 1, 4 and 6, where the filled and empty levels at that k-point, which may be a defect's, lie within 0.5 eV, and the levels there are smeared by 0.05 eV. A mode's diffusivity sums its couplings to the others by the heat flux, and we gave that sum's delta function a Gaussian's standard deviation of 0.36 to 0.38 meV, which is four spacings of the lower half of the modes. The modes have Bose–Einstein statistics, and the structure is frozen at every temperature. Anharmonicity, the long free paths of sound waves, any electrons' heat and a film's interfaces are left out.", "known_error": "It usually reads low, and it failed its check on changes. For about 35 chalcogenide glasses and films at room temperature, it gave a median of about 0.75 of the measured value, and 0.6 to 1.15 for eight in ten. Most bulk selenides read about 0.7, as did Ge₂Sb₂Te₅, the best-measured film, while one laboratory's films and two Te-rich glasses mostly read high. It followed the changes among bulk Ge–Ga–Se glasses, but among like tellurides it did worse than assuming none. Other temperatures are unchecked, and many such glasses soften or crystallise below 600 K.", "numerical_tests": "In tests on about ten chalcogenide cells, another k-point moved the value at 300 K by up to 4%, and the recommended 500 eV by about 1% at most. Leaving out the Born charges' forces lowered it by 2 to 6%. VASP's force constants, with our own sum, gave 7% more in one cell. Twice the atoms moved GeSe₂'s by −1 ± 3%.", "cautions": ["Some of these results are doubtful; see the notes after them."], "at_300_k_w_per_m_k": 0.122, "its_standard_error_over_the_cells": 0.004, "by_cell_at_300_k_w_per_m_k": {"1": 0.126, "2": 0.123, "3": 0.137, "4": 0.123, "5": 0.108, "6": 0.117}, "thermal_diffusivity_at_300_k_mm2_per_s": 0.105, "by_temperature_w_per_m_k": {"100 K": 0.114, "150 K": 0.118, "200 K": 0.12, "250 K": 0.122, "300 K": 0.122, "400 K": 0.123, "500 K": 0.123, "600 K": 0.123}, "notes_on_the_results": {"cautions": ["In cell 4, some interpolated modes away from Γ are imaginary, and are left out."]}}, "minimum_thermal_conductivity": {"method": "Cahill and Pohl's formula, for comparison, with the speeds of sound from Voigt's averages of VASP's r²SCAN+rVV10 elastic constants. For those a learned potential proposed how the ions follow a strain.", "known_error": "It reads high. For about 35 chalcogenides, the value at 300 K was a median 1.3 times the measured one, and 1.1 to 2.1 for eight in ten. Such cells' Young's moduli average about 14% under the measured ones, so the speeds are probably a little low.", "longitudinal_and_transverse_speeds_km_per_s": [2.3, 1.24], "at_300_k_w_per_m_k": 0.25, "at_high_temperature_w_per_m_k": 0.26}, "thermodynamics": {"method": "Our harmonic sums over the same r²SCAN+rVV10 modes of our DFT code, at constant volume.", "known_error": "They weren't checked against measurements. They leave out anharmonicity, expansion, the glass transition and the configurational entropy.", "heat_capacity_j_per_g_k": {"100 K": 0.182, "150 K": 0.212, "200 K": 0.229, "250 K": 0.238, "300 K": 0.245, "400 K": 0.251, "500 K": 0.255, "600 K": 0.257}, "vibrational_entropy_at_300_k_j_per_k_and_mole_of_atoms": 42.2, "zero_point_energy_mev_per_atom": 28.2}, "vibrations": {"method": "Our sums over the same harmonic r²SCAN+rVV10 modes and Allen–Feldman diffusivities of our DFT code, with the cells pooled. A participation ratio is 1 where all atoms share a mode's energy equally.", "known_error": "They weren't checked against measurements. In four cells of various glasses, VASP's wavenumbers agreed within about 5 cm⁻¹ (root mean square). So small a cell describes the lowest band poorly, and overstates a localised mode's participation ratio.", "columns": ["per cent of the modes", "their mean diffusivity in mm²/s", "per cent of the conductivity at 300 K", "their mean participation ratio at Γ", "per cent of the infrared intensity at Γ, by the Born charges of cells 2, 3 and 5"], "by_wavenumber_per_cm": {"0 to 50": [18.9, 0.281, 53.9, 0.4, 2.6], "50 to 100": [27.2, 0.123, 33.8, 0.37, 9.3], "100 to 150": [16.7, 0.046, 7.6, 0.21, 12.9], "150 to 200": [15.3, 0.021, 3.1, 0.13, 7.9], "200 to 250": [2.8, 0.003, 0.1, 0.05, 2.6], "250 to 300": [1.2, 0.001, 0.0, 0.05, 2.0], "300 to 350": [4.5, 0.007, 0.3, 0.04, 16.4], "350 to 400": [6.0, 0.017, 0.8, 0.06, 31.5], "400 to 450": [4.7, 0.012, 0.4, 0.06, 11.1], "450 to 500": [2.5, 0.004, 0.1, 0.04, 3.6], "500 to 550": [0.1, 0.0, 0.0, 0.03, 0.1]}}, "dielectric_response": {"method": "Perturbation theory in r²SCAN+rVV10 by our DFT code, on one shifted k-point, with the ions' part from the harmonic modes at Γ. One soft mode can dominate that part in a cell, so these are medians over cells 2, 3 and 5.", "known_error": "These weren't checked against measurements, and defect levels in a quenched cell's gap can inflate them. In 99 chalcogenide cells the electronic constant was a median 6% above that of a method in VASP, and the static one 9%. In cells 2, 3 and 5, the program warned that the k-points may be too few for this response.", "electronic_dielectric_constant": 11.4, "static_dielectric_constant": 18.4, "mean_born_charges_e": {"Sb": 1.33, "Se": -1.76, "Si": 1.99, "Te": -1.3}}, "run_times": ["r²SCAN+rVV10 relaxation, perturbation theory and Allen–Feldman sums in our DFT code, 3 runs (100 atoms): 928 to 2,535 s each on 16 vCPUs (AMD EPYC, Intel Xeon).", "r²SCAN+rVV10 relaxation, perturbation theory with a field and Allen–Feldman sums in our DFT code, 3 runs (100 atoms): 1,063 to 2,644 s each on 16 vCPUs (AMD EPYC)."]}